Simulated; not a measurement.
{"formula": "CaAl2", "space_group": "Fd-3m", "property": "the elastic constants, and the bulk, shear and Young's moduli", "method": {"name": "small strains, starting from the crystal as relaxed in vdW-DF-cx", "program": "VASP 6.6.1", "run_in": "vdW-DF-cx", "as_run": ["VASP strained the relaxed crystal, in vdW-DF-cx."], "in_general": "The cell is strained slightly along each independent direction, its atoms are relaxed, and the elastic constants are read from the stresses, in the ground state's own method and magnetic order. The moduli are Hill's means for a dense polycrystal at 0 K. They say how a perfect crystal gives at first, and nothing of when it yields or breaks. Our DFT code, VASP or ABINIT gives the forces and stresses, and our own scripts fit the constants to them. Outside our DFT code they also relax the atoms, and they correct VASP's stress for its cutoff."}, "notes": ["VASP strained the relaxed crystal, in vdW-DF-cx."], "structure": {"origin_choice": 2, "cell": {"a": 7.954}, "sites": [["Ca", "8a", 0.125, 0.125, 0.125], ["Al", "16d", 0.5, 0.5, 0.5]], "relaxed_in": "vdW-DF-cx", "starting_structure": "a measured one from the Crystallography Open Database"}, "values": {"bulk_modulus_in_GPa": 59, "shear_modulus_in_GPa": 43, "Young's_modulus_in_GPa": 105}, "notes_on_the_results": {"notes": ["Elastic constants in GPa (atoms relaxed under strains of about 2%): C₁₁ = 118, C₁₂ = 29.7, C₄₄ = 42.7.", "A polycrystal, by Hill's mean: bulk modulus 59.3 GPa, shear modulus 43.4 GPa, Young's modulus 105 GPa, Poisson's ratio 0.21."]}, "run_times": {"this_calculation": ["The learned potential PET-OMat, finite-difference Hessian to precondition DFT's relaxation, 2 runs (6 atoms): 8 s each on 4 vCPUs (AMD EPYC).", "VASP, vdW-DF-cx relaxation in a fixed cell for the elastic constants, 2 runs (6 atoms, 12×12×12 k-mesh): 3.3 min (1 step) and 3.6 min (2 steps) on 16 vCPUs.", "Together these used 1.9 vCPU-hours."]}}